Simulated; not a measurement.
{"formula": "KLuW2O8", "space_group": "C2/c", "property": "electronic permittivity and Born charges", "method": {"name": "HSE06 perturbation theory, with the ions held, on the structure from r²SCAN", "program": "dft", "known_error": "In our tests of HSE06 on 19 crystals without moments, the electronic permittivity was typically 2% from the measured one, and at worst 35% too low."}, "notes": ["The indices and the reflectance, at normal incidence, hold well below the gap and above the vibrations, and the polarisability is by Clausius and Mossotti's relation. A single permittivity is a mean over directions, and the single index and the reflectance follow from the mean electronic permittivity. The principal indices are listed lowest first, and the birefringence is their spread.", "Tensors have x along a and y in the plane of a and b, and a Born tensor is that of the atom at its site's listed position, with a row for each direction of the field. An element's sites are numbered in the structure's order.", "The structure's stability wasn't tested in HSE06.", "The values leave out spin–orbit coupling.", "The remaining notes are on the crystal's structure and ground state.", "In a wide-gap oxide of Ti, V, Nb, Ta, Mo or W, the gap in r²SCAN is typically 0 to 15% below the measured edge of absorption, by our tests."], "caution": "The crystal's structure or ground state is in some doubt; see the notes after the results.", "values": {"electronic_permittivity": 3.92, "refractive_index": 1.98, "principal_refractive_indices": [1.939, 1.98, 2.018], "birefringence": 0.08, "reflectance_below_the_gap": 0.108, "electronic_polarisability_Å3_per_formula_unit": 18.2, "electronic_permittivity_tensor": [[4.01, 0, -0.07], [0, 3.76, 0], [-0.07, 0, 3.99]], "born_charges_e": [{"site": "K", "mean": 1.25, "tensor": [[1.15, 0, 0.09], [0, 1.41, 0], [0.09, 0, 1.2]]}, {"site": "Lu", "mean": 4.61, "tensor": [[4.38, 0, -0.2], [0, 5.26, 0], [-0.07, 0, 4.18]]}, {"site": "W", "mean": 5.87, "tensor": [[6.4, 0.3, -0.35], [-0.5, 5.0, 0.51], [-0.36, 0.15, 6.22]]}, {"site": "O1", "mean": -2.4, "tensor": [[-1.96, 0.3, -0.72], [0.4, -2.33, -0.71], [-0.58, -0.71, -2.91]]}, {"site": "O2", "mean": -2.16, "tensor": [[-3.43, 1.54, -0.34], [1.45, -1.84, 0.23], [-0.35, 0.34, -1.2]]}, {"site": "O3", "mean": -2.09, "tensor": [[-2.45, -0.53, 1.67], [-0.26, -1.15, 0.27], [1.52, 0.53, -2.66]]}, {"site": "O4", "mean": -2.16, "tensor": [[-1.32, 0.32, -0.21], [0.06, -3.02, 1.19], [-0.24, 1.38, -2.15]]}]}, "measured": ["Measured: refractive index 2.03 (monoclinic I2/c, at 1000 nm, middle principal value)."], "structure": {"cell": {"a": 10.631, "b": 10.242, "c": 7.49, "beta": 130.85}, "sites": [["K", "4e", 0, 0.201, 0.25], ["Lu", "4e", 0, 0.773, 0.25], ["W", "8f", 0.1978, 0.4994, 0.2353], ["O", "8f", 0.0219, 0.3903, 0.967], ["O", "8f", 0.1258, 0.0849, 0.6893], ["O", "8f", 0.1919, 0.4238, 0.4447], ["O", "8f", 0.2202, 0.1573, 0.1209]], "relaxed_in": "r²SCAN", "starting_structure": "a measured one from the Crystallography Open Database"}, "ground_state": {"method": "r²SCAN", "program": "dft", "energy_above_hull_meV_per_atom": 0, "magnetic_order": "none"}, "notes_on_the_results": {"notes": ["The remaining notes are on the crystal's structure and ground state.", "Learned potentials relaxed some other structures of this formula and put them higher, and DFT didn't calculate them, so one may still be lower."]}, "run_times": {"this_property": ["HSE06 single point (24 atoms, 2×2×2 k-mesh): 20 s on 16 vCPUs (Intel Xeon).", "HSE06 DFPT permittivity and Born charges with their ground state (24 atoms, 2×2×2 k-mesh, further k-points of its own for the field's response): 37 s on 16 vCPUs (AMD EPYC).", "Together these used 15 vCPU-minutes."]}}